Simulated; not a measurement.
{"formula": "Sr2LaCu2GaO7", "space_group": "Ima2", "property": "magnetic ordering temperature, exchange couplings and magnons", "method": {"name": "r²SCAN linear response, with a classical Monte Carlo", "program": "The DFT code and UppASD 6.0.2"}, "notes": ["These values belong to the calculated collinear order, which may well not be the real one, and another order would have others.", "The spins are turned slightly, with all the electrons free to relax, and the energy is mapped on E = −Σ J e·e over pairs of unit vectors, so a positive J favours parallel spins.", "The Curie–Weiss temperature is much rougher than an ordering temperature, and can have the wrong sign where couplings compete.", "A coupling's neighbours are the number of such pairs that an atom of its first site has, on average.", "With the same couplings, quantum spins S would have mean-field and Curie–Weiss temperatures (S + 1)/S times as large as these classical ones.", "The remaining notes are on the crystal's structure and ground state.", "r²SCAN can choose the wrong magnetic order, or give one to a crystal that really has none."], "caution": "Some of these results are doubtful; see the notes after them.", "structure": {"cell": {"a": 23.096, "b": 5.567, "c": 5.449}, "sites": [["Sr", "8c", 0.1532, 0.018, 0], ["La", "4a", 0, 0, 0.0037], ["Cu", "8c", 0.078, 0.5012, 0.0041], ["Ga", "4b", 0.25, 0.5708, 0.9653], ["O", "4b", 0.25, 0.6261, 0.6215], ["O", "8c", 0.0679, 0.2481, 0.2527], ["O", "8c", 0.0709, 0.7502, 0.7546], ["O", "8c", 0.1777, 0.0478, 0.5289]], "relaxed_in": "r²SCAN", "starting_structure": "a calculated one from the Materials Project"}, "values": {"neel_temperature_K": 218, "mean_field_temperature_K": 385, "curie_weiss_temperature_K": -325, "model_keeps_the_order": true, "magnon_bandwidth_meV": 420, "fastest_magnon_speed_km_per_s": 140, "mean_spins_with_what_they_induce_μB": {"Cu": 0.65}, "chief_couplings": [{"pair": "Cu–Cu", "distance_Å": 3.6, "neighbours": 1, "spins": "opposed", "J_meV": -1.7}, {"pair": "Cu–Cu", "distance_Å": 3.89, "neighbours": 2, "spins": "opposed", "J_meV": -22.7}, {"pair": "Cu–Cu", "distance_Å": 3.9, "neighbours": 2, "spins": "opposed", "J_meV": -17.7}, {"pair": "Cu–Cu", "distance_Å": 5.45, "neighbours": 2, "spins": "parallel", "J_meV": 4.6}, {"pair": "Cu–Cu", "distance_Å": 5.57, "neighbours": 2, "spins": "parallel", "J_meV": 6.1}, {"pair": "Cu–Cu", "distance_Å": 7.79, "neighbours": 4, "spins": "parallel", "J_meV": -4.6}, {"pair": "Cu–Cu", "distance_Å": 10.9, "neighbours": 2, "spins": "parallel", "J_meV": 1.8}, {"pair": "Cu–Cu", "distance_Å": 11.13, "neighbours": 2, "spins": "parallel", "J_meV": 1.7}, {"pair": "Cu–Cu", "distance_Å": 11.13, "neighbours": 4, "spins": "parallel", "J_meV": 0.0}]}, "ground_state": {"method": "r²SCAN", "program": "dft", "energy_above_hull_meV_per_atom": 0, "magnetic_order": "antiferromagnetic"}, "notes_on_the_results": {"notes": ["In this calculation it is an insulator.", "All of one atom's couplings add up to: Cu +99.4 meV. In such a sum each counts as positive where it favours this order. The model fades them out between 7 and 14 Å, and each sum is of the faded ones, though the chief couplings are given whole. In the model, parallel spins lie 92 meV per spin above this order, with the structure held.", "This order isn't quite stable in the model, but cooling it in UppASD finds nothing that is lower by a thousandth of its energy.", "In one direction its order has next to no stiffness, since its layers or chains are hardly coupled or since couplings cancel, and a lone layer or chain of such spins never quite orders. So the Monte Carlo's figure is only an estimate: the temperature at which the order spreads across the finite sample that was simulated, or across one of its layers. Whether and where the real crystal orders would depend on its anisotropy and on quantum fluctuations, which are left out.", "The magnons are from linear spin-wave theory without anisotropy. The long waves' speed in the slowest direction couldn't be settled.", "The response is on a k-mesh of 72 points, with a smearing of 0.05 eV.", "On Cu, r²SCAN's magnons are probably too high, as Sr₂CuO₂Cl₂'s are by nearly half.", "The remaining notes are on the crystal's structure and ground state.", "Without a U, the gap in r²SCAN of a compound with moments on an open d shell can be several times too narrow."]}, "run_times": {"this_property": ["r²SCAN single point (26 atoms, 48 k-points, spin-polarised, light settings): 43 s on 16 vCPUs (AMD EPYC).", "r²SCAN single point with exchange couplings (26 atoms, 72 k-points, spin-polarised): 6.0 min on 16 vCPUs (Intel Xeon).", "UppASD, classical Heisenberg Monte Carlo temperature scan with the model's ground state and spin waves (4 spins and 256 couplings per cell, supercells of some thousands of spins): 4.5 min on 2 vCPUs (AMD EPYC).", "Together these used 1.9 vCPU-hours."]}}